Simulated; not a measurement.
{"formula": "RbCuGa2Br8", "space_group": "P-3", "property": "Bader charges", "method": {"name": "r²SCAN+rVV10, with Bader's analysis of the density", "program": "our DFT code", "known_error": "In our tests on over 100 crystals, our DFT code's and VASP's mean charges of an element differed by 0.01 e in the median, and by about 0.3 e at most, in perchlorates, where our DFT code's match a calculation with all the electrons."}, "notes": ["A Bader charge is not an oxidation state: in a salt it's usually smaller, and in an alloy it also counts how the atoms share the space.", "Our own script averages the atoms' charges, and gives any maximum of the density on a bond between two like atoms of a non-metal or metalloid to those atoms.", "The remaining notes are on the crystal's structure and ground state.", "r²SCAN binds monovalent Cu in halides too weakly against divalent Cu and the metal, by 0.3 to 0.5 eV for each Cu atom in our tests against measurement. So it makes the real CuCl, CuBr and CuI unstable, and halides with less Cu too stable.", "r²SCAN+rVV10 puts Cu's and Ag's filled d levels too high, so such a compound's gap is typically 1 to 2 eV too narrow, and can close."], "structure": {"cell": {"a": 6.591, "c": 9.33}, "sites": [["Rb", "1a", 0, 0, 0], ["Cu", "1b", 0, 0, 0.5], ["Ga", "2d", "1/3", "2/3", 0.2559], ["Br", "2d", "1/3", "2/3", 0.0053], ["Br", "6g", -0.0024, 0.3223, 0.3318]], "relaxed_in": "r²SCAN+rVV10", "starting_structure": "a calculated one from the Alexandria database"}, "values": {"mean_charges_e": {"Rb": 0.88, "Cu": 0.62, "Ga": 1.38, "Br": -0.53}, "mean_basin_volumes_Å3": {"Rb": 29.9, "Cu": 13.1, "Ga": 12.9, "Br": 35.3}}, "ground_state": {"method": "r²SCAN+rVV10", "program": "our DFT code", "energy_above_hull_meV_per_atom": 23, "magnetic_order": "none"}, "run_times": {"this_property": ["Our DFT code, r²SCAN+rVV10 single point with Bader charges (12 atoms, 150 k-points): 20 s on 16 vCPUs (Intel Xeon)."]}}